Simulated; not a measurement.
{"formula": "MgMn2O8", "space_group": "P-3m1", "property": "band gap under pressure", "method": {"name": "r²SCAN+rVV10, from cells of slightly less and more volume with the shape and atoms relaxed, at 0 K", "program": "dft", "known_error": "In our tests of r²SCAN on nine mostly stiff crystals without moments, the gap's dE/d ln V was on average 1.0 eV from the measured one and its dE/dP 7 meV per GPa, though a soft crystal's error per GPa can be many times that."}, "notes": ["Its molecules, chains or layers are only weakly bound to one another, so the modulus, and any slope per GPa, is rough.", "The remaining notes are on the crystal's structure and ground state.", "The gap in r²SCAN+rVV10 is typically 20 to 30% too narrow, by our tests."], "caution": "Some of these results are doubtful; see the notes after them.", "structure": {"cell": {"a": 5.574, "c": 5.322}, "sites": [["Mg", "1a", 0, 0, 0], ["Mn", "2d", "1/3", "2/3", 0.3129], ["O", "2d", "1/3", "2/3", 0.6073], ["O", "6i", 0.1763, 0.8237, 0.2164]], "relaxed_in": "r²SCAN+rVV10", "starting_structure": "a guess, made by putting other elements into another crystal's structure, and relaxing or resizing it with learned potentials"}, "values": {"gap_slope_with_pressure_meV_per_GPa": -175, "gap_slope_with_log_volume_eV": 1.84, "least_direct_gap_slope_with_log_volume_eV": 0.42, "hydrostatic_bulk_modulus_GPa": 10.5}, "ground_state": {"method": "r²SCAN+rVV10", "program": "dft", "energy_above_hull_meV_per_atom": 225, "band_gap_eV": 1.75, "magnetic_order": "none"}, "notes_on_the_results": {"notes": ["With 2% less and more volume (steps of 0.02 in ln V), and the shape and atoms relaxed, the pressure changes by +0.23 and −0.18 GPa, which is a bulk modulus of 10.5 GPa. Each 1% of volume changes a by −0.10% and c by 1.20%.", "The r²SCAN+rVV10 gap changes by −34 meV when squeezed and by +40 meV when stretched, so dE/d ln V is 1.84 eV and dE/dP is −175.0 meV per GPa.", "The least direct gap changes by −7 meV when squeezed and by +10 meV when stretched, so its dE/d ln V is 0.42 eV and its dE/dP is −40.0 meV per GPa.", "Its elastic constants didn't settle whether the structure is mechanically stable, and these results are for it with its symmetry kept.", "A slope of under 1 eV in the volume is within the method's error, so even its sign is unsure.", "The remaining notes are on the crystal's structure and ground state.", "The crystal's relaxation moved far from the starting structure."]}, "run_times": {"this_property": ["r²SCAN+rVV10 relaxation in a fixed cell, 5 runs (11 atoms, 336 k-points): from 6 s (1 step) to 11 s (4 steps) on 16 vCPUs (AMD EPYC), summing to 45 s.", "r²SCAN+rVV10 single point with band energies, 3 runs (11 atoms, 80 k-points, bands at 27 k-points): 7 to 8 s each on 4 vCPUs (AMD EPYC), summing to 22 s.", "Together these used 13 vCPU-minutes."]}}